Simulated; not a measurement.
{"formula": "KNdGeS4", "space_group": "P2_1", "property": "effective masses", "method": {"name": "r²SCAN+rVV10 without spin–orbit coupling or phonons, as the bare bands' conductivity masses, averaged over each edge's carriers at 300 K", "program": "Our DFT code and BoltzTraP2 26.3.1", "known_error": "We have no test with 4f electrons in the core, and in our tests against HSE06 with spin–orbit coupling, r²SCAN's mean masses were 8% off for the electrons of 12 semiconductors and 13% off for the holes of nine, which were mostly too light."}, "notes": ["A carrier's mass is the harmonic mean over directions.", "The distance to the next band is the least at one k-point, among the states within 0.1 eV of the edge.", "Real 4f levels, which are left out, can lie within the gap, and then take the place of a band edge.", "Coordinates of k are in the reciprocal axes of the conventional cell.", "The remaining notes are on the crystal's structure and ground state.", "Nd is calculated as trivalent, with its 4f electrons held in the core, so their moment and levels are left out. Its PAW file is pslibrary's, regenerated with an added f projector that was set by agreement with VASP.", "The gap in r²SCAN+rVV10 is usually too narrow, but the 4f levels that are left out, above all Pr's and Tb's, can really lie inside a wide gap, and make the real one narrower still."], "caution": "Some of these results are doubtful; see the notes after them.", "values": {"electron_mass_mₑ": 1.2, "electron_masses_by_direction_mₑ": {"along b": 0.6, "at 2° from a": 1.4, "at 2° from the normal to the ab plane": 16}, "electron_density_of_states_mass_mₑ": 2.3, "effective_density_of_conduction_states_at_300_K_per_cm3": 8.9e+19, "conduction_bottom_at": "near k = (0.46, 0, −0.15)", "distance_to_the_next_conduction_band_eV": 0.37, "hole_mass_mₑ": 0.87, "hole_masses_by_direction_mₑ": {"along b": 0.32, "at 5° from a": 4.2, "at 5° from the normal to the ab plane": 20}, "hole_density_of_states_mass_mₑ": 2.2, "effective_density_of_valence_states_at_300_K_per_cm3": 8.1e+19, "valence_top_at": "Γ", "distance_to_the_next_valence_band_eV": 0.12}, "structure": {"cell": {"a": 6.591, "b": 6.696, "c": 8.566, "beta": 107.71}, "sites": [["K", "2a", 0.2331, 0, 0.4353], ["Nd", "2a", 0.2706, 0.0131, 0.9467], ["Ge", "2a", 0.2804, 0.4831, 0.1843], ["S", "2a", 0.0823, 0.4804, 0.3467], ["S", "2a", 0.0818, 0.4322, 0.9273], ["S", "2a", 0.4767, 0.7433, 0.7693], ["S", "2a", 0.4833, 0.7525, 0.2157]], "relaxed_in": "r²SCAN+rVV10", "starting_structure": "a calculated one from the Materials Project"}, "ground_state": {"method": "r²SCAN+rVV10", "program": "our DFT code", "energy_above_hull_meV_per_atom": 0, "magnetic_order_without_4f_moments": "none"}, "notes_on_the_results": {"notes": ["HSE06 puts the conduction bottom at zone-boundary point k = (0.5, 0, 0), so the electrons' masses may differ from these."]}, "run_times": {"this_property": ["Our DFT code, r²SCAN+rVV10 single point with band energies, 6 runs (14 atoms, 24 k-points): from 8 s (bands at 50 k-points) to 28 s (bands at 320 k-points) on 16 vCPUs (AMD EPYC), summing to 2.0 min.", "BoltzTraP2, band interpolation and Boltzmann transport (14 atoms, 6 bands, 677 irreducible k-points): 22 s on 4 vCPUs (AMD EPYC).", "Together these used 33 vCPU-minutes."]}}